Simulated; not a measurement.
{"formula": "Ba4Bi2O", "space_group": "I4/mmm", "property": "dielectric response", "method": {"name": "r²SCAN perturbation theory for the field, and r²SCAN+rVV10 finite displacements for the vibrations, at 0 K", "program": "dft", "known_error": "In our tests against measurements, in r²SCAN, electronic permittivities of main-group and closed-shell compounds were typically 4% too high (65 crystals)."}, "notes": ["In our tests on crystals that have gaps under 1.5 eV and no Pb or Bi, the electronic permittivity was up to 40% off.", "The indices and the reflectance, at normal incidence, hold well below the gap and above the vibrations, and the polarisability is by Clausius and Mossotti's relation. A single permittivity is a mean over directions, and the single index and the reflectance follow from the mean electronic permittivity. The principal indices are listed lowest first, and the birefringence is their spread.", "Tensors have x along a and y in the plane of a and b, and a Born tensor is that of the atom at its site's listed position, with a row for each direction of the field. An element's sites are numbered in the structure's order.", "The listed frequencies are harmonic, at Γ and transverse, with each degenerate set given once, and a negative one is imaginary. Stability away from Γ wasn't calculated.", "The remaining notes are on the crystal's structure and ground state.", "The ground state's two gaps alone don't show whether spin–orbit coupling has inverted the bands.", "Without spin–orbit coupling, the gap in r²SCAN+rVV10 of a compound of Pb, Bi or Po can be far wider than the real one, as it is in PbTe and Bi₂Te₃.", "With spin–orbit coupling a gap in r²SCAN+rVV10 is usually too narrow, unless the bands are inverted, so it needn't be nearer the real one than the gap without."], "caution": "Some of these results are doubtful; see the notes after them.", "values": {"static_permittivity": null, "electronic_permittivity": 8.93, "ionic_permittivity": null, "refractive_index": 2.99, "principal_refractive_indices": [2.882, 3.04, 3.04], "birefringence": 0.158, "reflectance_below_the_gap": 0.249, "electronic_polarisability_Å3_per_formula_unit": 44.7, "static_permittivity_tensor": null, "electronic_permittivity_tensor": [[9.24, 0, 0], [0, 9.24, 0], [0, 0, 8.31]], "born_charges_e": [{"site": "Ba1", "mean": 2.55, "tensor": [[2.78, 0, 0], [0, 2.64, 0], [0, 0, 2.23]]}, {"site": "Ba2", "mean": 2.58, "tensor": [[2.62, 0, 0], [0, 2.62, 0], [0, 0, 2.5]]}, {"site": "Bi", "mean": -3.5, "tensor": [[-3.56, 0, 0], [0, -3.56, 0], [0, 0, -3.38]]}, {"site": "O", "mean": -3.25, "tensor": [[-3.53, 0, 0], [0, -3.53, 0], [0, 0, -2.69]]}], "infrared_active_frequencies_cm-1": [-79, 55, 66, 87, 107, 147, 202], "permittivity_that_each_adds": null, "other_optical_frequencies_cm-1": [47, 57, 73, 77, 86], "highest_polar_longitudinal_frequency_cm-1": 244}, "structure": {"cell": {"a": 5.285, "c": 18.475}, "sites": [["Ba", "4c", 0, 0.5, 0], ["Ba", "4e", 0, 0, 0.1693], ["Bi", "4e", 0, 0, 0.3615], ["O", "2a", 0, 0, 0]], "relaxed_in": "r²SCAN+rVV10", "starting_structure": "a calculated one from the Open Quantum Materials Database"}, "ground_state": {"method": "r²SCAN+rVV10", "program": "dft", "energy_above_hull_meV_per_atom": 0, "magnetic_order": "none"}, "notes_on_the_results": {"notes": ["The least direct gap is only 0.84 eV in r²SCAN+rVV10, whose gaps are usually too narrow, and spin–orbit coupling is left out, so the electronic permittivity and the figures that follow from it may be far off.", "The static permittivity is too unsure to count as a result. A vibration at Γ is imaginary, at 79i cm⁻¹, so in r²SCAN+rVV10 the crystal would distort, unless zero-point motion or heat holds it. The ions' response holds only at a minimum. Moving the atoms along the vibration at 79i cm⁻¹ would lower the space group to I4mm. From the electrons and the real vibrations alone, the static permittivity would be 25.1 in the plane of a and b and 13.4 along c, with a mean of 21.2. That leaves out a polar vibration that came out imaginary or at zero, so a real crystal's value may be far higher for a field along that vibration's dipole.", "The lowest optical vibration's kinetic energy is 60% O and 39% Ba, and the highest one's 94% O.", "By site, the lowest vibration's kinetic energy is 60% O and 33% Ba2.", "Spin–orbit coupling more than halves the gap in r²SCAN+rVV10, so these values, which leave it out, may be far off.", "The structure's symmetry forbids piezoelectricity."]}, "run_times": {"this_property": ["r²SCAN+rVV10 finite-difference Γ-point phonons with their ground state (7 atoms, 100 k-points): 32 s on 16 vCPUs (AMD EPYC).", "r²SCAN DFPT permittivity and Born charges with their ground state (7 atoms, 100 k-points, 600-point k-mesh for the density and further k-points of its own for the field's response): 50 s on 16 vCPUs (AMD EPYC).", "Together these used 22 vCPU-minutes."]}}